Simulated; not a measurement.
{"formula": "Cu2NiSi", "space_group": "I-4m2", "property": "plasma frequency and Fermi velocity", "method": {"name": "r²SCAN", "program": "The DFT code and BoltzTraP2 26.3.1", "known_error": "In our tests on 28 metals, its plasma frequencies missed the measured ones by 13% in the median and were mostly too high, most of all in the magnets Fe and FeSn, at 1.7 and 2.6 times the measured."}, "notes": ["BoltzTraP2 interpolated the bands from 380 irreducible k-points. The sums over the Fermi surface are at 300 K, without spin–orbit coupling. The plasma frequency is Drude's, unscreened. All electrons are taken to have one mean free path λ, which isn't calculated. Correlations that make electrons heavier are left out."], "values": {"plasma_frequency_eV": 7.31, "rms_fermi_velocity_1e5_m_per_s": 7.62, "resistivity_times_mean_free_path_1e-16_ohm_m2": 7.1, "lowest_plasma_frequency_eV": 7.05, "highest_plasma_frequency_eV": 7.81, "resistivity_times_mean_free_path_along_best_axis_1e-16_ohm_m2": 6.6, "resistivity_times_mean_free_path_along_worst_axis_1e-16_ohm_m2": 7.37}, "structure": {"cell": {"a": 3.605, "c": 6.852}, "sites": [["Cu", "2a", 0, 0, 0], ["Cu", "2c", 0, 0.5, 0.25], ["Ni", "2b", 0, 0, 0.5], ["Si", "2d", 0, 0.5, 0.75]], "relaxed_in": "r²SCAN", "starting_structure": "a calculated one from the Alexandria database"}, "ground_state": {"method": "r²SCAN", "program": "dft", "energy_above_hull_meV_per_atom": 70, "magnetic_order": "none"}, "notes_on_the_results": {"notes": ["The plasma frequency is 7.05 eV in the ab plane and 7.81 along c, with a root mean square of 7.31. On their own k-mesh, these sums have 0.39 states per eV and atom at the Fermi level.", "The resistivity times λ is 7.37 × 10⁻¹⁶ Ω m² in the ab plane and 6.60 along c, with a harmonic mean of 7.10."]}, "run_times": {"this_property": ["r²SCAN single point with band energies, 3 runs (4 atoms, 972 k-points): from 10 s (bands at 153 k-points) to 14 s (bands at 380 k-points) on 4 vCPUs (AMD EPYC), summing to 37 s.", "BoltzTraP2, band interpolation and Boltzmann transport, 2 runs (4 atoms, 3 bands): 9 s (153 irreducible k-points) and 9 s (380 irreducible k-points) on 4 vCPUs (AMD EPYC).", "Together these used 3.7 vCPU-minutes."]}}